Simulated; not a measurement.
{"formula": "C15H10F5NO", "space_group": "Cc", "property": "refractive index and optical absorption", "method": {"name": "r²SCAN+rVV10 by independent particles, moved to HSE06's gap, without excitons, local fields, phonons or spin–orbit coupling", "program": "dft", "known_error": "In our tests on three crystals of molecules or rare-gas atoms the refractive index was 6 to 9% too high, partly because their relaxed cells are denser than the measured ones."}, "notes": ["Local fields, which are strong in a molecule or a molecular ion, would lower the index most along its bonds, and can halve the birefringence, though they hardly changed a carbonate's.", "The onsets rest on HSE06's gap, which is too narrow in such crystals, and leave out excitons, which lower a real edge and so take back much of that error, or reverse it. In our two tests, that gap lay 0.3 and 0.4 eV above the measured edge of absorption.", "Coordinates of k are in the reciprocal axes of the conventional cell.", "The remaining notes are on the crystal's structure and ground state.", "In a crystal of molecules, the gap in r²SCAN+rVV10 was typically 35 to 45% narrower than by G₀W₀ in our tests."], "structure": {"cell": {"a": 12.791, "b": 10.776, "c": 9.611, "beta": 105.52}, "sites": [["C", "4a", 0, 0.0175, 0], ["C", "4a", 0.0754, 0.2962, 0.0525], ["C", "4a", 0.1766, 0.2236, 0.0598], ["C", "4a", 0.1739, 0.1066, 0.9956], ["C", "4a", 0.2084, 0.4296, 0.8137], ["C", "4a", 0.2226, 0.3156, 0.7539], ["C", "4a", 0.278, 0.2731, 0.1281], ["C", "4a", 0.2686, 0.0422, 0.993], ["C", "4a", 0.2624, 0.0783, 0.4139], ["C", "4a", 0.2983, 0.4945, 0.8925], ["C", "4a", 0.3259, 0.2677, 0.7726], ["C", "4a", 0.3728, 0.2091, 0.1322], ["C", "4a", 0.368, 0.0949, 0.0638], ["C", "4a", 0.4028, 0.4498, 0.9099], ["C", "4a", 0.4144, 0.3354, 0.8495], ["H", "4a", 0.0395, 0.2696, 0.1392], ["H", "4a", 0.0141, 0.2807, 0.9505], ["H", "4a", 0.0587, 0.0196, 0.8237], ["H", "4a", 0.0935, 0.3952, 0.0628], ["H", "4a", 0.2104, 0.1452, 0.4487], ["H", "4a", 0.2282, 0.0653, 0.2977], ["H", "4a", 0.2823, 0.3648, 0.1759], ["H", "4a", 0.3427, 0.1189, 0.4305], ["H", "4a", 0.4506, 0.2499, 0.1856], ["H", "4a", 0.442, 0.0456, 0.0643], ["O", "4a", 0.0093, 0.0385, 0.1284], ["N", "4a", 0.0724, 0.0503, 0.9276], ["F", "4a", 0.0125, 0.2153, 0.3705], ["F", "4a", 0.1086, 0.4741, 0.7975], ["F", "4a", 0.1368, 0.2507, 0.6814], ["F", "4a", 0.2824, 0.3969, 0.4509], ["F", "4a", 0.3395, 0.1564, 0.7207]], "relaxed_in": "r²SCAN+rVV10", "starting_structure": "a measured one from the Crystallography Open Database"}, "values": {"refractive_index_at_long_wavelengths": 1.71, "electronic_permittivity": 2.93, "refractive_index_at_589_nm": 1.75, "refractive_index_at_589_nm_by_polarisation": {"along c": 1.61, "along b": 1.77, "perpendicular to the bc plane": 1.86}, "birefringence_at_long_wavelengths": 0.222, "birefringence_at_589_nm": 0.251, "abbe_number": 24, "onset_of_direct_absorption_at_1_per_μm_eV": 4.65, "onset_above_band_gap_eV": 0.02, "onset_of_direct_absorption_at_10_per_μm_eV": 4.71, "direct_absorption_at_589_nm_per_μm": 0, "efficiency_of_an_ideal_solar_cell_0.5_μm_thick_by_direct_absorption_percent": 0.0}, "ground_state": {"method": "r²SCAN+rVV10", "program": "dft", "energy_above_hull_meV_per_atom": 331, "magnetic_order": "none"}, "notes_on_the_results": {"notes": ["Every transition is moved up by 0.77 eV, which makes the least direct gap 4.65 eV, as in HSE06. That is also its band gap, to within 0.02 eV.", "The transition across r²SCAN+rVV10's least direct gap, at the zone-boundary point k = (1, 0, 0), is weak: its Kane energy 2|p|²/m is 0.23 eV, as a mean over polarisations. The first transition at that point whose mean Kane energy is 1 eV or more lies 0.80 eV higher. But absorption is strong just above that gap, so the transition across the least direct gap doesn't describe the edge.", "The polarisations' onsets lie close together: their spread, from where one reaches 1 per μm to where all do, is 0.06 eV.", "Up to 12 eV, the mean ε₂, smoothed by 0.1 eV, has peaks of 1.4 at 4.8 eV, 4.8 at 5.5 eV, 7.4 at 6.0 eV and 0.83 at 7.8 eV.", "The remaining notes are on the crystal's structure and ground state.", "Its volume ends 9% smaller and its cell's b ends 6% shorter than in the measured structure from which it began. The calculation leaves out thermal and zero-point expansion."]}, "run_times": {"this_property": ["HSE06 single point with band energies (64 atoms, 12 k-points, bands at 3 k-points): 1.9 min on 16 vCPUs (Intel Xeon).", "r²SCAN+rVV10 single point with independent-particle optics (64 atoms, 30 k-points, 271 bands, k·p interpolation between the k-points): 1.8 min on 16 vCPUs (Intel Xeon).", "r²SCAN+rVV10 single point with independent-particle optics (64 atoms, 30 k-points, 1 k-point for the optics, 97 empty bands): 84 s on 16 vCPUs (Intel Xeon).", "Together these used 81 vCPU-minutes."]}}